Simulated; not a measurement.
{"formula": "Cs4P2Se9", "space_group": "C2/c", "property": "relaxed structure and formation energy", "method": {"name": "r²SCAN+rVV10", "program": "dft", "known_error": "On compounds with a large volume per atom in our tests, it missed measured formation enthalpies by 0.06 eV per atom and volumes by 1.7% on average. Its competing phases and elements may have used any of our builds. Put on one zero, their energies agreed within 0.13 meV per atom in nine of ten, but about one magnetic run in fifty ended in another state."}, "notes": ["A learned potential took the relaxation's first steps, and DFT finished it. No distortion of lower symmetry was looked for, except any that an order of spins or orbitals brings, so the crystal may be unstable against one.", "The hull is built from a list of measured and predicted phases of these elements, in the same method. Most of those were relaxed by a learned potential and then loosely by DFT, which in a few left the potential's cell as it was.", "A label such as Cs1 counts that element's sites, in the structure's order.", "The formation energy is relative to bcc Cs, black P (measured enthalpies usually start from red P or else from white P, which lies higher) and trigonal Se.", "Our list of phases has no other structure of this formula, so none was compared.", "The gap in r²SCAN+rVV10 is typically 20 to 30% too narrow, by our tests."], "values": {"formation_energy_eV_per_atom": -0.838, "energy_above_hull_meV_per_atom": 0, "cohesive_energy_eV_per_atom": 3.14, "band_gap_eV": 1.82, "gap_is_direct": true, "least_direct_gap_eV": 1.82, "density_g_per_cm3": 4.17, "volume_Å3_per_atom": 34.61, "magnetic_order": "none", "dimensions_of_bonding": 3, "is_polar": false, "nearest_neighbours_Å": {"P–Se": 2.16, "Se–Se": 2.35, "Cs–Se": 3.64}, "neighbours": {"Cs1": "9 Se at 3.64 to 4.22 Å [1 more Se at 4.68 Å]", "Cs2": "10 Se at 3.66 to 4.44 Å and 1 Cs at 4.30 Å [2 more Se at 4.97 to 5.02 Å]", "P": "4 Se (2 at 2.16, 1 at 2.19 and 1 at 2.35 Å)", "Se1": "2 Se at 2.35 Å (113° apart) and 2 Cs at 3.84 Å", "Se2": "1 Se at 2.35 Å, 1 P at 2.35 Å (Se–Se–P 101°) and 4 Cs at 3.80 to 4.23 Å", "Se3": "1 P at 2.16 Å and 4 Cs at 3.64 to 3.72 Å", "Se4": "1 P at 2.16 Å and 5 Cs (4 at 3.64 to 3.80 and 1 at 4.44 Å)", "Se5": "1 P at 2.19 Å and 5 Cs at 3.68 to 3.79 Å"}, "shortest_distances_of_other_pairs_Å": {"Cs–P": 3.99}, "lowest_mixture_of_other_formulas": [{"formula": "Cs2PSe5", "space_group": "P-1", "share_of_atoms": 0.8, "formation_energy_eV_per_atom": -0.783, "structure_is_from": "the Materials Project"}, {"formula": "Cs4P2Se6", "space_group": "P2_1/c", "share_of_atoms": 0.2, "formation_energy_eV_per_atom": -1.017, "structure_is_from": "OQMD"}], "energy_above_that_mixture_meV_per_atom": -7}, "structure": {"cell": {"a": 10.09, "b": 10.568, "c": 19.512, "beta": 93.48}, "sites": [["Cs", "8f", 0.034, 0.2511, 0.4756], ["Cs", "8f", 0.1599, 0.096, 0.8281], ["P", "8f", 0.2399, 0.0073, 0.6224], ["Se", "4e", 0, 0.4043, 0.25], ["Se", "8f", 0.0323, 0.4738, 0.8503], ["Se", "8f", 0.1281, 0.1242, 0.1811], ["Se", "8f", 0.1931, 0.2018, 0.646], ["Se", "8f", 0.2495, 0.4636, 0.9869]], "relaxed_in": "r²SCAN+rVV10", "before_relaxation": {"source": "a calculated one from the Materials Project", "space_group": "C2/c", "cell": {"a": 10.233, "b": 10.804, "c": 19.878, "beta": 93.9}, "sites": [["Cs", "8f", 0.0343, 0.2501, 0.4746], ["Cs", "8f", 0.1612, 0.0971, 0.8263], ["P", "8f", 0.2391, 0.0076, 0.6229], ["Se", "4e", 0, 0.4039, 0.25], ["Se", "8f", 0.0359, 0.4777, 0.8488], ["Se", "8f", 0.1293, 0.1213, 0.18], ["Se", "8f", 0.1899, 0.1976, 0.6445], ["Se", "8f", 0.2476, 0.4633, 0.9838]]}}, "notes_on_the_results": {"notes": ["No moments survive from a start with parallel spins.", "The band gap is direct, at the zone-boundary point k = (0.5, 0.5, −0.5). Here k is in the reciprocal axes of the conventional cell."]}, "run_times": {"relaxation_and_ground_state": ["r²SCAN+rVV10 single point (30 atoms, 9 k-points, spin-polarised): 32 s on 4 vCPUs (Intel Xeon 6975P-C).", "r²SCAN+rVV10 single point (30 atoms, 48 k-points): 23 s on 16 vCPUs (Intel Xeon).", "r²SCAN+rVV10 relaxation (30 atoms, 9 k-points, 10 steps): 7 s on one H100 GPU.", "r²SCAN+rVV10 single point with band energies, 2 runs (30 atoms, 15 k-points): 22 s (bands at 18 k-points) and 26 s (bands at 42 k-points) on 16 vCPUs (AMD EPYC).", "Together these used 21 vCPU-minutes and 7 s of an H100."]}}